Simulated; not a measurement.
{"formula": "MoCrFe", "space_group": "Imma", "property": "Bader charges", "method": {"name": "r²SCAN, with Bader's analysis of the density", "program": "our DFT code", "known_error": "In our tests on over 100 crystals, our DFT code's and VASP's mean charges of an element differed by 0.01 e in the median, and by about 0.3 e at most, in perchlorates, where our DFT code's match a calculation with all the electrons."}, "notes": ["A Bader charge is not an oxidation state: in a salt it's usually smaller, and in an alloy it also counts how the atoms share the space.", "Our own script averages the atoms' charges, and gives any maximum of the density on a bond between two like atoms of a non-metal or metalloid to those atoms.", "Electrons between the atoms, as in an electride, count as an atom's unless the density has a maximum there.", "The remaining notes are on the crystal's structure and ground state.", "r²SCAN puts the magnetic metals Cr, Fe and Co too low in energy beside many of their compounds, so one that has been made can seem unstable, most of all where that element is among its competing phases.", "r²SCAN can give a metal moments that are too large, or that the real one lacks, and can choose the wrong order."], "caution": "The crystal's structure or ground state is in some doubt; see the notes after the results.", "structure": {"cell": {"a": 4.682, "b": 4.721, "c": 6.901}, "sites": [["Mo", "4e", 0, 0.25, 0.6253], ["Cr", "4c", 0.25, 0.25, 0.25], ["Fe", "4a", 0, 0, 0]], "relaxed_in": "r²SCAN", "starting_structure": "a calculated one from the Alexandria database"}, "values": {"mean_charges_e": {"Mo": 0.25, "Cr": 0.15, "Fe": -0.39}, "mean_basin_volumes_Å3": {"Mo": 15.4, "Cr": 10.9, "Fe": 11.8}}, "ground_state": {"method": "r²SCAN", "program": "our DFT code", "energy_above_hull_meV_per_atom": 243, "magnetic_order": "antiferromagnetic"}, "notes_on_the_results": {"notes": ["The remaining notes are on the crystal's structure and ground state.", "In its magnetic order, a distortion strains the crystal by up to 0.5%, which is averaged out in the structure that is given."]}, "run_times": {"this_property": ["Our DFT code, r²SCAN single point with Bader charges (12 atoms, 576 k-points, spin-polarised): 73 s on 16 vCPUs (AMD EPYC)."]}}